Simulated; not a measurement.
{"formula": "ZrRhPtZn", "space_group": "I-4m2", "property": "optical response and colour of a metal", "method": {"name": "r²SCAN", "program": "dft", "known_error": "In our tests on 21 metals, its reflectance near 633 nm missed the measured one by 4 percentage points in the median, but by 19 to 28 in copper, TiN and AuAl₂, and in an earlier test by 38 in VN."}, "notes": ["The spectrum is that of independent particles, without local fields or spin–orbit coupling. The free electrons' damping isn't calculated, but taken as 0.1 eV. The transitions between bands are smeared by 0.1 eV, and their lifetimes, which would smooth peaks and dips, are left out.", "A reflectance is a flat surface's at normal incidence, and the colour is that of its mirror reflection in daylight. They and ε are means over polarisations. The film is free-standing and has that mean ε, and the sunlight is AM1.5G. The sphere is far smaller than the wavelength, and a value for a range is a mean over photon energy. The dip is the lowest clear local minimum from 390 to 750 nm, and its place is only rough.", "The lowest plasmon is taken as the first energy at which ε₁ rises through zero with an ε₂ under 2, or under 5 if that zero is sharp. The strongest peak of energy loss can lie far higher. Over 8 eV ε₁ often grazes zero, so the plasmon can be many eV wide, and another zero could have counted. Its energy hasn't been tested against measurement."], "values": {"unscreened_plasma_energy_of_free_electrons_eV": 5.08, "least_unscreened_plasma_energy_over_polarisations_eV": 2.87, "polarisation_of_plasmon_and_onset": "along c", "lowest_plasmon_eV": 14.09, "interband_onset_eV": null, "reflectance_percent": {"450 nm": 50, "550 nm": 50, "633 nm": 52, "650 nm": 52}, "permittivity_at_633_nm": {"ε1": 8.2, "ε2": 24}, "dip_in_reflectance": {"wavelength_nm": 410, "reflectance_percent": 45}, "interband_ε2": {"0.5 eV": 17, "0.75 eV": 19, "1 eV": 25, "1.25 eV": 20, "1.5 eV": 19, "2 eV": 24, "3 eV": 14, "5 eV": 12}, "colour_CIELAB": {"L*": 77, "a*": 0, "b*": 1, "C*": 1}, "sunlight_absorbed_by_an_opaque_piece_percent": 43, "daylight_through_a_10_nm_film_percent": 20, "width_of_hyperbolic_range_eV": 0.0, "absorption_of_a_small_sphere_in_water_um2_per_um3": {"400 to 700 nm": 13, "700 to 1350 nm": 4.4}, "mean_interband_ε2_from_800_to_2500_nm": 20}, "structure": {"cell": {"a": 4.157, "c": 7.306}, "sites": [["Zr", "2a", 0, 0, 0], ["Rh", "2c", 0, 0.5, 0.25], ["Pt", "2d", 0, 0.5, 0.75], ["Zn", "2b", 0, 0, 0.5]], "relaxed_in": "r²SCAN", "starting_structure": "a calculated one from the Alexandria database"}, "ground_state": {"method": "r²SCAN", "program": "dft", "energy_above_hull_meV_per_atom": 4, "magnetic_order": "none"}, "notes_on_the_results": {"notes": ["The free electrons' plasma energy is 5.08 eV (2.9 across c and 7.8 along c). The plasmon is given for light polarised along c, where the crystal conducts best. That polarisation's ε₁ first rises through zero at 2.01 eV, but with an ε₂ of 10 that is too damped to count as a plasmon. The lowest zero that is sharp, or has little loss, is the plasmon at 14.09 eV.", "Up to 8 eV, the mean ε₂ of the transitions between bands has local peaks of 25 at 1.0 eV, 24 at 2.0 eV and 18 at 3.3 eV. For light polarised along c, the ε₂ of the transitions between bands is already over 1 at 0.3 eV, the lowest energy that is looked at, so no onset is given. A clear window, in which it stays under 1 just above the plasmon, is looked for only where the plasmon lies under 5 eV.", "At 633 nm, by axis, ε is 13 + 30i across c and −0.57 + 10i along c. Depending on the polarisation, it reflects 56% across c and 43% along c, a contrast of 13 points.", "The absorption of a small sphere of it in water has no strong, clear peak between 0.5 and 5 eV, but rises to 42 μm² per μm³ by 5 eV. The sphere's plasmon needs ε₁ near −3.5 and a small ε₂.", "From 0.45 eV to 2.00 eV, ε₁ is negative for one polarisation and positive for another, and that is the widest of several such stretches. But to count as hyperbolic it has to be larger in size than ε₂ in both, and no such range is 0.05 eV wide. Within that stretch it comes nearest at 0.80 eV, where ε is 24 + 26i across c and −67 + 26i along c."]}, "run_times": {"this_property": ["r²SCAN single point with independent-particle optics (4 atoms, 972 k-points, 486-point k-mesh for the optics, 65 bands, k·p interpolation between the k-points): 40 s on 4 vCPUs (AMD EPYC)."]}}